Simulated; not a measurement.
{"formula": "Li6O(PO4)Br", "space_group": "F-43m", "property": "large polarons", "method": {"name": "r²SCAN, by Fröhlich's model and Feynman's solution of it, from the band masses, the Born charges and the vibrations at Γ", "program": "dft", "known_error": "In our tests on six simple semiconductors and halides, the electrons' coupling lay within 20% of the value that follows from measurements in five (listed by Devreese, arXiv:cond-mat/0004497) and was half of it in CuCl (whose measured phonon we took from memory), and holes, edges of d or f bands and compounds of Pb, Bi or Po weren't tested."}, "notes": ["Spin–orbit coupling is left out. Where an edge is made of the levels of Br, other than s levels, it can change that carrier's mass severalfold, and the other values change with the mass.", "Masses are in electron masses, at the polar phonons' energy from each band edge, and α is the Fröhlich coupling. The model leaves out short-range forces, which can trap a carrier whatever its α.", "The remaining notes are on the crystal's structure and ground state.", "The gap in r²SCAN is typically 20 to 30% too narrow, by our tests."], "values": {"electron_frohlich_coupling": 3.1, "electron_polaron_binding_meV": 188, "electron_polaron_mass_m_e": 1.1, "hole_frohlich_coupling": null, "hole_polaron_binding_meV": null, "hole_polaron_mass_m_e": null, "mean_longitudinal_polar_phonon_meV": 58}, "structure": {"cell": {"a": 8.271}, "sites": [["Li", "24f", 0.2329, 0, 0], ["P", "4c", 0.25, 0.25, 0.25], ["O", "4a", 0, 0, 0], ["O", "16e", 0.3579, 0.3579, 0.3579], ["Br", "4d", 0.75, 0.75, 0.75]], "relaxed_in": "r²SCAN", "starting_structure": "a calculated one from the Materials Project"}, "ground_state": {"method": "r²SCAN", "program": "dft", "energy_above_hull_meV_per_atom": 0, "magnetic_order": "none"}, "notes_on_the_results": {"notes": ["ε∞ is 2.73 and ε₀ is 9.36, and 1/ε∞ − 1/ε₀, as a mean over directions, is 0.259. The longitudinal polar modes that screen most lie between 16 and 134 meV. One mean stands for them only roughly.", "Electrons, at Γ: the conductivity mass is 0.55, and α uses ⟨√m⟩² = 0.55. Summed over the polar modes, α is 3.10, and with a mean phonon of 58 meV the length √(ħ/2mω) is 10.9 Å. The polaron is bound by 188 meV, and its mass is 1.1.", "Holes, at Γ: the conductivity mass is 13, and α uses ⟨√m⟩² = 9.1, over 3 bands. Summed over the polar modes, α is 12.61, and with a mean phonon of 58 meV the length √(ħ/2mω) is 2.7 Å. The polaron is bound by 1150 meV, and its mass is 5000. The bands' mixing, which is left out, would make the polaron heavier. By direction and band, the masses run from about 1.1 to 29 or more, so one mass stands for them only roughly. The polaron's binding and mass are unsure, since so strongly coupled a carrier may well trap itself and hop, which a large polaron's model doesn't describe. None of these numbers for the holes counts as a value, since in r²SCAN another valley at W, or a flat stretch of the band, lies within 0.05 eV of their edge, and the model leaves that out."]}, "run_times": {"this_property": ["r²SCAN DFPT Γ-point phonons, permittivity and Born charges with their ground state (13 atoms, 4×4×4 k-mesh, further k-points of its own for the field's response): 43 s on 4 vCPUs (AMD EPYC).", "r²SCAN single point with band energies, 4 runs (13 atoms, 4×4×4 k-mesh): from 7 s (bands at 13 k-points) to 11 s (bands at 49 k-points) on 4 vCPUs (AMD EPYC), summing to 33 s.", "Together these used 5.1 vCPU-minutes."]}}